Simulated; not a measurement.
{"formula": "BaCoNiAs2", "space_group": "I-4m2", "property": "magnetic moments under pressure", "method": {"name": "r²SCAN, from cells of slightly less and more volume with the shape and atoms relaxed, at 0 K", "program": "dft", "known_error": "In our tests of r²SCAN on three strongly magnetic metals, the net moment's fall with pressure was within 12% of the measured one in two of them, but three times too small in YFe₂, and in 29 crystals whose d ln m/d ln V was 1 or more, another meta-GGA found no magnetic order in half, and typically differed by a factor of two in the rest."}, "notes": ["The remaining notes are on the crystal's structure and ground state.", "r²SCAN can give a metal moments that are too large, or that the real one lacks, and can choose the wrong order."], "values": {"log_moment_slope_with_log_volume": 0.85, "hydrostatic_bulk_modulus_GPa": 72.6}, "structure": {"cell": {"a": 3.979, "c": 12.597}, "sites": [["Ba", "2a", 0, 0, 0], ["Co", "2c", 0, 0.5, 0.25], ["Ni", "2d", 0, 0.5, 0.75], ["As", "4e", 0, 0, 0.3488]], "relaxed_in": "r²SCAN", "starting_structure": "a calculated one from the Open Quantum Materials Database"}, "ground_state": {"method": "r²SCAN", "program": "dft", "energy_above_hull_meV_per_atom": 0, "magnetic_order": "antiferromagnetic"}, "notes_on_the_results": {"notes": ["With 2% less and more volume (steps of 0.02 in ln V), and the shape and atoms relaxed, in the same magnetic order, the pressure changes by +1.52 and −1.39 GPa, which is a bulk modulus of 72.6 GPa. Each 1% of volume changes a by 0.30% and c by 0.41%.", "The integral of the spin density's size, which is 0.40 μB per atom, changes by −1.73% when squeezed and by +1.66% when stretched, so d ln m/d ln V is 0.85."]}, "run_times": {"this_property": ["r²SCAN relaxation in a fixed cell, 6 runs (10 atoms, 480 k-points, spin-polarised): from 34 s (1 step) to 1.8 min (2 steps) on 16 vCPUs (Intel Xeon), summing to 6.2 min."]}}